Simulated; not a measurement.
{"formula": "Hf2VAuC", "space_group": "P4/mmm", "property": "altermagnetism and spin splitting", "method": {"name": "r²SCAN", "program": "dft", "known_error": "Its classing of a given order agreed with a second analysis for all 137 antiferromagnets in our tests, so it is as sure as the calculated order and structure."}, "notes": ["The values leave out spin–orbit coupling.", "The remaining notes are on the crystal's structure and ground state.", "r²SCAN can give a metal moments that are too large, or that the real one lacks, and can choose the wrong order."], "values": {"is_altermagnet": false, "largest_spin_moment_within_a_sphere_μB": 1.2}, "structure": {"cell": {"a": 4.462, "c": 4.025}, "sites": [["Hf", "2e", 0, 0.5, 0.5], ["V", "1a", 0, 0, 0], ["Au", "1c", 0.5, 0.5, 0], ["C", "1b", 0, 0, 0.5]], "relaxed_in": "r²SCAN", "starting_structure": "a calculated one from the Alexandria database"}, "ground_state": {"method": "r²SCAN", "program": "dft", "energy_above_hull_meV_per_atom": 46, "magnetic_order": "antiferromagnetic"}, "notes_on_the_results": {"notes": ["In the calculated order, spins are opposed in all of the V–V pairs at 4.03 Å and in half at 4.46 Å. The real crystal's pattern can be another.", "It isn't an altermagnet, since a translation takes one spin's atoms to the other's, which makes the two spins' bands the same at every k-point. None of the orders that were searched is one."]}}